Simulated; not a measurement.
{"formula": "BaTa4O6", "space_group": "P4/mmm", "property": "vacancy", "of": {"defect": "O vacancy", "site": ["O", "1c", 0.5, 0.5, 0], "charge": 0}, "method": {"name": "r²SCAN supercell, relaxed in a fixed cell", "program": "dft", "known_error": "In 25 pure metals the vacancy's energy was 0.3 eV from the measured one on average and up to 1.1 eV off, and O's in twelve oxides 0.8 eV and up to 1.9; no alloy or metallic compound was checked, and of magnetic compounds only two oxides, whose O vacancies were 0.3 and 0.9 eV too high."}, "notes": ["It is in a supercell of 66 atoms that repeats every 9.4 Å.", "In the compound the chemical potential of O is at most its element's, and wherever it is lower, the vacancy costs less by as much.", "An element's sites are numbered in the order in which the structure lists them.", "The values leave out spin–orbit coupling."], "structure": {"cell": {"a": 4.182, "c": 8.185}, "sites": [["Ba", "1a", 0, 0, 0], ["Ta", "2e", 0, 0.5, 0.5], ["Ta", "2h", 0.5, 0.5, 0.2553], ["O", "1b", 0, 0, 0.5], ["O", "1c", 0.5, 0.5, 0], ["O", "4i", 0, 0.5, 0.2411]], "relaxed_in": "r²SCAN", "starting_structure": "a calculated one from the Alexandria database"}, "values": {"formation_energy_with_its_atom_put_in_its_element_eV": 5.94, "the_same_with_no_atom_moved_eV": 5.96, "element_as": "O₂ molecules", "change_of_net_moment_muB": 0.0}, "ground_state": {"method": "r²SCAN", "program": "dft", "energy_above_hull_meV_per_atom": 18, "magnetic_order": "none"}, "notes_on_the_results": {"notes": ["Of the sites that DFT relaxed, the cheapest is O2.", "Relaxing moves the nearest atoms: 2 Ta by 0.02 Å inwards.", "A learned potential (PET-OMat) gave DFT its first guesses, and found no other low minimum by pushing the atoms around this vacancy. Also relaxed: O1, 0.52 eV higher (its largest move is Ta's 0.02 Å); O3, 0.56 eV higher (its largest move is O's 0.06 Å). That comparison is only on the relaxation's coarser k-points."]}, "run_times": {"this_property": ["The learned potential PET-OMat, relaxations of a supercell with a vacancy (65 atoms, 3 defect positions): 40 s on 16 vCPUs (AMD EPYC).", "r²SCAN relaxation in a fixed cell, 4 runs (3×3×3 k-mesh): from 29 s (66 atoms, 4 steps) to 51 s (65 atoms, 5 steps) on 16 vCPUs (AMD EPYC), summing to 2.8 min.", "r²SCAN single point, 10 runs (65 atoms): from 19 s (3×3×3 k-mesh) to 1.8 min (180 k-points) on 16 vCPUs (AMD EPYC), summing to 8.8 min.", "r²SCAN single point, 2 runs (11 atoms): 9 s (162 k-points) and 36 s (1,080 k-points) on 4 vCPUs (AMD EPYC).", "Together these used 3.3 vCPU-hours.", "Its runs, timed or not, include those on the perfect crystal, but not any shared ones behind its element's energy."]}}